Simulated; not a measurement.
{"material": "amorphous SiO₂/largely crystalline HfO₂ with an oxide layer of 75% Ca and 25% Ra", "family": "dipole layers between amorphous silica and largely crystalline hafnia", "design": {"dopant": "Ca", "codopant": "Ra", "share": 25}, "added_cations_1e14_per_cm2": {"Ca": 5.44, "Ra": 1.81}, "method": "Learned potentials made this structure. NEP89 quenched the two films, and PET-MAD relaxed them, and then, with every mass set to 25 u, melted the middle of the stack at 5000 K, held it at 3200 K for 4.5 ps, cooled it to 1400 K in 9 ps and then to 100 K, and relaxed it. r²SCAN at 500 eV (PAW, Γ point, dipole correction) then relaxed it for up to 12 steps, towards 0.12 eV/Å. Atoms tagged 0 stayed where the potentials put them, and those tagged 2 moved as one body. The undoped stacks' and crystalline oxides' values were calculated beforehand in the DFT code, with the same PAW files. A threshold shift is the vacuum step of a blank, which is the same stack with a layer of HfO₂, less this stack's.", "check_against_measurements": "This method missed its check: for six elements, differences between mean shifts were 0.32 V off, where 0.25 was allowed and predicting no change gives 0.44. That supports a large change's direction, and not its size. The other quantities are unchecked. No measured shift was compared for Ca. No measured shift was compared for Ra.", "limits": "There is no silicon channel, gate metal or fixed charge, and the layer was put at the interface by hand. The potentials have no explicit long-range electrostatics. PET-MAD's energies favour large dipoles more than r²SCAN's do, so it probably exaggerates differences between layers. The slab's free faces can set its gap. The melt's height is fixed by an assumed volume for each oxide, which the added thickness mostly repeats.", "note": "This is one small glass. Its step scatters from glass to glass by 0.6 to 1.2 V, depending on the layer, so only the mean of many is a prediction. A state's shares are as the DFT code divides it among the atoms, and another division would give other shares.", "zero_of_the_shifts": "The blank only adds HfO₂ to HfO₂, which should shift nothing, yet its vacuum step lies 0.26 ± 0.05 V from that of the stack with no layer, for an unknown cause. So the zero of these shifts is unsure by about that much, and those from the blank were mostly more negative than the measured ones.", "threshold_shift_of_all_cells_V": {"mean": -1.107, "standard_error": 0.083, "cells": 127, "mean_from_the_stack_with_no_layer": -0.846}, "r2SCAN": {"vacuum_step_hafnia_less_silica_eV": -1.158, "slab_gap_eV": 3.935, "highest_filled_state_shares": {"Si": 0.0, "O": 0.9, "Hf": 0.01, "Ca": 0.04, "Ra": 0.04}, "lowest_empty_state_shares": {"Si": 0.0, "O": 0.39, "Hf": 0.61, "Ca": 0.0, "Ra": 0.0}, "threshold_shift_V": -0.235, "largest_force_left_eV_per_angstrom": 0.425, "dopants": {"Ca": {"effective_coordination_number": 4.72, "oxygen_bond_angstrom": 2.351, "share_of_its_oxygens_on_Si": 0.33, "share_of_its_oxygens_on_Hf": 0.67}, "Ra": {"effective_coordination_number": 5.66, "oxygen_bond_angstrom": 2.799, "share_of_its_oxygens_on_Si": 0.55, "share_of_its_oxygens_on_Hf": 0.55}}, "Si_O_Si_bridges": 44, "oxygens_on_one_Si": 8, "O_O_bonds": 0}, "structure_from_the_learned_potentials": {"cell_angstrom": [10.5, 10.5, 29.0], "elements": "Si O O O O O O O O O Si Si O Si O O O O O Si O O Si Si Si O O Si O O O O O Si Si Si Si O O O Si O Si O O Si O Si O O O O O O O Si Si O O Si O Si Si O O Si O O O O O Si Hf Hf O Hf Hf O O O Hf O Hf O O O O O O O O O O O Hf Hf O O O O O O O O O O O Hf O O O Hf O Hf Hf O Hf O O Hf O Hf Hf O O Hf O O Hf O O Hf Hf O Hf O O O Hf O Hf O O Hf Ca O O Ca Ca Ca Ra Ca O O O O O O Ca Ra", "tags": "0100100000001111101000011001101000111101010101101010101100100110000111101112121222122222222111221122211212211212121112121222111221112121111212211111111111111111", "positions_angstrom": [[1.001, 0.464, 6.273], [0.75, 9.762, 10.241], [0.733, 9.462, 5.646], [10.414, 1.648, 5.932], [5.438, 8.002, 11.991], [9.079, 9.995, 8.61], [3.467, 5.588, 7.485], [7.79, 6.24, 5.285], [2.524, 7.428, 5.66], [0.857, 7.606, 7.598], [3.625, 1.691, 6.737], [9.263, 5.832, 5.868], [0.584, 0.434, 12.646], [5.979, 9.418, 11.427], [4.778, 2.048, 9.96], [4.771, 5.467, 12.072], [8.888, 6.21, 11.831], [1.061, 4.887, 7.835], [2.582, 9.432, 12.001], [0.24, 6.236, 8.228], [2.949, 3.075, 7.224], [9.174, 3.035, 7.965], [0.988, 7.881, 5.996], [9.322, 5.275, 10.598], [4.052, 4.337, 13.056], [4.939, 6.402, 5.337], [7.831, 2.153, 5.907], [1.559, 0.082, 11.434], [10.455, 6.136, 9.805], [4.55, 7.909, 7.417], [2.354, 1.341, 10.744], [6.599, 3.22, 7.965], [0.977, 0.293, 7.879], [2.572, 4.368, 8.098], [9.177, 2.356, 11.095], [10.472, 0.153, 9.142], [9.894, 6.98, 12.882], [7.415, 9.188, 10.53], [10.41, 6.859, 5.275], [3.119, 7.096, 10.957], [3.802, 6.824, 6.452], [7.786, 2.426, 10.227], [9.294, 2.764, 6.341], [8.098, 4.865, 9.61], [5.089, 1.95, 6.069], [4.723, 6.81, 11.138], [2.813, 3.855, 9.644], [7.906, 3.385, 8.942], [3.734, 3.09, 12.044], [3.947, 0.714, 7.97], [6.47, 10.385, 12.582], [9.305, 6.053, 7.492], [10.091, 1.422, 10.112], [6.349, 5.993, 7.447], [9.11, 8.166, 13.645], [3.368, 2.606, 10.564], [7.565, 9.588, 8.941], [6.233, 4.165, 5.51], [0.626, 7.634, 12.003], [6.339, 5.727, 5.84], [6.504, 0.295, 8.715], [4.994, 0.622, 9.213], [2.24, 7.821, 12.12], [2.498, 0.951, 5.825], [7.126, 8.416, 7.922], [6.422, 2.822, 6.378], [9.533, 4.225, 5.616], [9.882, 3.835, 11.175], [5.491, 6.914, 9.689], [5.108, 3.716, 14.136], [4.843, 9.962, 10.359], [5.906, 7.376, 8.152], [2.136, 2.944, 19.688], [0.212, 0.087, 17.836], [4.841, 2.545, 17.521], [8.937, 7.169, 23.296], [5.473, 8.853, 19.516], [1.933, 8.423, 21.712], [3.65, 9.715, 20.097], [1.936, 0.448, 21.906], [3.686, 9.835, 22.195], [5.436, 8.423, 21.714], [7.486, 5.692, 18.338], [0.189, 6.019, 23.719], [3.686, 3.212, 23.667], [8.936, 5.696, 21.91], [0.186, 8.459, 23.668], [5.434, 3.173, 21.71], [7.182, 3.211, 23.666], [7.185, 8.462, 23.671], [3.687, 0.772, 23.72], [5.32, 10.062, 17.932], [2.119, 9.547, 17.851], [0.052, 0.662, 16.016], [3.686, 4.584, 22.195], [0.186, 9.834, 22.198], [2.69, 4.594, 13.896], [1.659, 6.56, 18.879], [0.186, 3.211, 23.664], [7.185, 0.772, 23.725], [1.936, 3.174, 21.71], [7.263, 9.734, 20.093], [9.43, 1.342, 18.683], [3.687, 6.021, 23.722], [2.129, 4.083, 18.045], [8.935, 8.423, 21.714], [5.438, 0.448, 21.906], [1.733, 6.191, 15.056], [3.674, 4.457, 20.057], [5.435, 5.698, 21.907], [0.222, 3.99, 19.979], [7.185, 9.834, 22.2], [8.919, 4.118, 18.06], [1.937, 7.168, 23.294], [5.406, 3.206, 19.422], [7.585, 5.838, 16.404], [3.551, 5.682, 18.286], [8.935, 0.447, 21.911], [6.975, 2.004, 19.243], [5.436, 1.919, 23.294], [6.937, 7.471, 19.07], [8.936, 1.92, 23.295], [5.435, 7.169, 23.296], [7.184, 6.022, 23.72], [0.478, 4.986, 16.278], [3.643, 0.744, 17.964], [3.871, 1.881, 19.756], [0.186, 0.772, 23.721], [1.937, 1.921, 23.293], [0.212, 9.304, 19.868], [8.985, 9.314, 17.674], [2.134, 8.434, 19.497], [7.184, 4.585, 22.195], [7.402, 2.16, 15.478], [0.187, 4.585, 22.194], [3.33, 5.74, 16.332], [7.218, 4.426, 20.076], [10.448, 5.911, 13.942], [8.786, 8.49, 19.47], [1.939, 5.699, 21.904], [8.731, 2.892, 19.635], [3.682, 8.462, 23.665], [8.935, 3.173, 21.712], [0.27, 5.177, 18.21], [9.217, 7.402, 15.842], [3.15, 1.143, 16.125], [0.919, 7.75, 15.888], [3.181, 3.336, 15.922], [7.325, 0.75, 17.401], [8.917, 10.007, 12.421], [1.985, 9.837, 14.8], [6.237, 3.994, 16.036], [1.637, 1.401, 18.593], [9.374, 6.66, 18.685], [8.7, 1.844, 12.535], [5.522, 4.956, 18.163], [4.039, 7.462, 19.032], [2.645, 7.37, 13.609], [6.459, 1.919, 13.419], [9.791, 2.91, 14.87]]}, "structure_after_r2SCAN": {"cell_angstrom": [10.5, 10.5, 29.0], "elements": "Si O O O O O O O O O Si Si O Si O O O O O Si O O Si Si Si O O Si O O O O O Si Si Si Si O O O Si O Si O O Si O Si O O O O O O O Si Si O O Si O Si Si O O Si O O O O O Si Hf Hf O Hf Hf O O O Hf O Hf O O O O O O O O O O O Hf Hf O O O O O O O O O O O Hf O O O Hf O Hf Hf O Hf O O Hf O Hf Hf O O Hf O O Hf O O Hf Hf O Hf O O O Hf O Hf O O Hf Ca O O Ca Ca Ca Ra Ca O O O O O O Ca Ra", "tags": "0100100000001111101000011001101000111101010101101010101100100110000111101112121222122222222111221122211212211212121112121222111221112121111212211111111111111111", "positions_angstrom": [[1.001, 0.464, 6.273], [0.761, 9.867, 10.289], [0.733, 9.462, 5.646], [10.414, 1.648, 5.932], [5.515, 8.093, 12.02], [9.079, 9.995, 8.61], [3.467, 5.588, 7.485], [7.79, 6.24, 5.285], [2.524, 7.428, 5.66], [0.857, 7.606, 7.598], [3.625, 1.691, 6.737], [9.263, 5.832, 5.868], [0.761, 0.577, 12.695], [6.064, 9.518, 11.48], [4.822, 2.136, 9.838], [5.022, 5.517, 11.931], [9.076, 6.228, 11.922], [1.061, 4.887, 7.835], [2.711, 9.558, 11.901], [0.24, 6.236, 8.228], [2.949, 3.075, 7.224], [9.174, 3.035, 7.965], [0.988, 7.881, 5.996], [9.355, 5.277, 10.64], [4.524, 4.336, 12.953], [4.939, 6.402, 5.337], [7.831, 2.153, 5.907], [1.645, 0.21, 11.432], [10.462, 6.13, 9.8], [4.55, 7.909, 7.417], [2.421, 1.463, 10.712], [6.599, 3.22, 7.965], [0.977, 0.293, 7.879], [2.572, 4.368, 8.098], [9.164, 2.347, 11.086], [10.466, 0.183, 9.143], [10.189, 7.027, 12.861], [7.458, 9.239, 10.543], [10.41, 6.859, 5.275], [3.273, 7.175, 10.881], [3.802, 6.824, 6.452], [7.786, 2.419, 10.213], [9.294, 2.764, 6.341], [8.122, 4.861, 9.652], [5.089, 1.95, 6.069], [4.864, 6.902, 11.121], [2.856, 3.932, 9.65], [7.906, 3.385, 8.942], [3.964, 3.132, 12.004], [3.947, 0.714, 7.97], [6.559, 10.436, 12.663], [9.305, 6.053, 7.492], [10.105, 1.484, 10.056], [6.349, 5.993, 7.447], [9.509, 8.272, 13.632], [3.474, 2.694, 10.542], [7.565, 9.588, 8.941], [6.233, 4.165, 5.51], [0.808, 7.67, 11.836], [6.339, 5.727, 5.84], [6.504, 0.295, 8.715], [5.013, 0.663, 9.213], [2.39, 7.955, 11.995], [2.498, 0.951, 5.825], [7.126, 8.416, 7.922], [6.422, 2.822, 6.378], [9.533, 4.225, 5.616], [9.884, 3.825, 11.213], [5.624, 6.984, 9.694], [5.718, 3.845, 13.909], [4.909, 10.079, 10.436], [5.906, 7.376, 8.152], [3.134, 3.591, 19.471], [1.248, 0.753, 17.709], [5.543, 3.161, 17.388], [9.941, 7.815, 23.082], [6.464, 9.406, 19.332], [2.937, 9.07, 21.498], [4.643, 10.303, 19.876], [2.94, 1.095, 21.693], [4.69, 10.482, 21.982], [6.44, 9.07, 21.5], [8.386, 6.268, 18.132], [1.193, 6.666, 23.506], [4.69, 3.859, 23.453], [9.94, 6.343, 21.696], [1.19, 9.105, 23.455], [6.438, 3.819, 21.496], [8.186, 3.858, 23.452], [8.189, 9.108, 23.457], [4.691, 1.419, 23.506], [6.41, 10.642, 17.783], [3.061, 10.109, 17.644], [1.206, 1.165, 15.851], [4.69, 5.23, 21.982], [1.19, 10.48, 21.984], [3.236, 4.615, 13.891], [2.653, 7.148, 18.724], [1.19, 3.857, 23.451], [8.189, 1.418, 23.511], [2.94, 3.82, 21.497], [8.266, 10.344, 19.881], [10.53, 2.03, 18.598], [4.691, 6.668, 23.509], [3.086, 4.778, 17.911], [9.939, 9.07, 21.5], [6.442, 1.094, 21.692], [2.294, 6.174, 14.877], [4.648, 5.076, 19.855], [6.439, 6.344, 21.693], [1.192, 4.708, 19.744], [8.189, 10.48, 21.986], [9.869, 4.811, 17.823], [2.941, 7.815, 23.08], [6.334, 3.785, 19.255], [8.313, 6.456, 16.212], [4.503, 6.273, 17.975], [9.939, 1.094, 21.697], [7.977, 2.706, 19.024], [6.44, 2.565, 23.08], [7.913, 8.074, 18.873], [9.94, 2.566, 23.082], [6.439, 7.815, 23.082], [8.188, 6.669, 23.506], [1.483, 4.718, 16.047], [4.717, 1.264, 17.737], [4.827, 2.455, 19.658], [1.19, 1.418, 23.507], [2.941, 2.567, 23.08], [1.216, 9.947, 19.687], [9.999, 9.957, 17.504], [3.121, 8.985, 19.306], [8.188, 5.231, 21.981], [8.064, 2.52, 15.517], [1.191, 5.231, 21.981], [4.117, 6.23, 16.046], [8.181, 5.079, 19.892], [10.928, 6.004, 13.855], [9.79, 9.073, 19.286], [2.943, 6.345, 21.69], [9.762, 3.627, 19.41], [4.686, 9.109, 23.452], [9.939, 3.82, 21.498], [1.227, 5.863, 17.775], [9.811, 8.068, 15.861], [4.538, 1.33, 15.763], [1.434, 7.357, 16.294], [3.519, 3.482, 15.979], [8.389, 1.281, 17.392], [9.141, 10.038, 12.331], [2.947, 9.955, 14.821], [6.921, 4.496, 15.783], [2.767, 2.161, 18.08], [10.263, 7.272, 18.481], [8.785, 1.77, 12.51], [6.443, 5.497, 17.953], [5.019, 8.087, 18.695], [2.856, 7.553, 13.48], [6.654, 1.789, 13.985], [10.456, 3.064, 14.388]]}, "run_times": ["melt and quench of 2 cells with the learned potential PET-MAD, 64 runs (160 atoms): 3,443 to 6,582 s each on 4 vCPUs (AMD EPYC, Intel Xeon).", "r²SCAN relaxation, 127 runs (160 atoms): 231 to 2,718 s each on 16 vCPUs (AMD EPYC, Intel Xeon).", "HSE06 single point, 4 runs (160 atoms): 812 to 946 s each on 16 vCPUs (Intel Xeon)."]}